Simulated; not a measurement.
{"formula": "CaMo2Ge2C", "space_group": "P4/mmm", "property": "optical response and colour of a metal", "method": {"name": "r²SCAN", "program": "dft", "known_error": "In our tests on 21 metals, its reflectance near 633 nm missed the measured one by 4 percentage points in the median, but by 19 to 28 in copper, TiN and AuAl₂, and in an earlier test by 38 in VN."}, "notes": ["The spectrum is that of independent particles, without local fields or spin–orbit coupling. The free electrons' damping isn't calculated, but taken as 0.1 eV. The transitions between bands are smeared by 0.1 eV, and their lifetimes, which would smooth peaks and dips, are left out.", "A reflectance is a flat surface's at normal incidence, and the colour is that of its mirror reflection in daylight. They and ε are means over polarisations. The film is free-standing and has that mean ε, and the sunlight is AM1.5G. The sphere is far smaller than the wavelength, and a value for a range is a mean over photon energy. The dip is the lowest clear local minimum from 390 to 750 nm, and its place is only rough.", "The lowest plasmon is taken as the first energy at which ε₁ rises through zero with an ε₂ under 2, or under 5 if that zero is sharp. The strongest peak of energy loss can lie far higher. Over 8 eV ε₁ often grazes zero, so the plasmon can be many eV wide, and another zero could have counted. Its energy hasn't been tested against measurement."], "values": {"unscreened_plasma_energy_of_free_electrons_eV": 3.61, "least_unscreened_plasma_energy_over_polarisations_eV": 2.31, "polarisation_of_plasmon_and_onset": "across c", "lowest_plasmon_eV": 18.63, "interband_onset_eV": null, "reflectance_percent": {"450 nm": 44, "550 nm": 54, "633 nm": 53, "650 nm": 54}, "permittivity_at_633_nm": {"ε1": 3.3, "ε2": 22}, "dip_in_reflectance": {"wavelength_nm": 440, "reflectance_percent": 44}, "interband_ε2": {"0.5 eV": 12, "0.75 eV": 18, "1 eV": 31, "1.25 eV": 27, "1.5 eV": 26, "2 eV": 22, "3 eV": 14, "5 eV": 8.5}, "colour_CIELAB": {"L*": 77, "a*": -2, "b*": 8, "C*": 8}, "sunlight_absorbed_by_an_opaque_piece_percent": 47, "daylight_through_a_10_nm_film_percent": 23, "width_of_hyperbolic_range_eV": 0.0, "absorption_of_a_small_sphere_in_water_um2_per_um3": {"400 to 700 nm": 13, "700 to 1350 nm": 4.1}, "mean_interband_ε2_from_800_to_2500_nm": 24}, "structure": {"cell": {"a": 4.196, "c": 5.658}, "sites": [["Ca", "1a", 0, 0, 0], ["Mo", "2e", 0, 0.5, 0.5], ["Ge", "2h", 0.5, 0.5, 0.2178], ["C", "1b", 0, 0, 0.5]], "relaxed_in": "r²SCAN", "starting_structure": "a calculated one from the Alexandria database"}, "ground_state": {"method": "r²SCAN", "program": "dft", "energy_above_hull_meV_per_atom": 79, "magnetic_order": "none"}, "notes_on_the_results": {"notes": ["The free electrons' plasma energy is 3.61 eV (4.1 across c and 2.3 along c). The plasmon is given for light polarised across c, where the crystal conducts best. That polarisation's ε₁ first rises through zero at 0.67 eV, but with an ε₂ of 23 that is too damped to count as a plasmon. The lowest zero that is sharp, or has little loss, is the plasmon at 18.63 eV.", "Up to 8 eV, the mean ε₂ of the transitions between bands has local peaks of 34 at 1.1 eV and 17 at 3.4 eV. For light polarised across c, the ε₂ of the transitions between bands is already over 1 at 0.3 eV, the lowest energy that is looked at, so no onset is given. A clear window, in which it stays under 1 just above the plasmon, is looked for only where the plasmon lies under 5 eV.", "The absorption of a small sphere of it in water has no strong, clear peak between 0.5 and 5 eV, but rises to 58 μm² per μm³ by 5 eV. The sphere's plasmon needs ε₁ near −3.5 and a small ε₂.", "From 2.23 eV to 2.46 eV, ε₁ is negative for one polarisation and positive for another, and that is the widest of several such stretches. But to count as hyperbolic it has to be larger in size than ε₂ in both, and no such range is 0.05 eV wide. Within that stretch it comes nearest at 2.33 eV, where ε is −1.1 + 19i across c and 1.0 + 16i along c."]}, "run_times": {"this_property": ["r²SCAN single point with independent-particle optics (6 atoms, 576 k-points, 82 bands, k·p interpolation between the k-points): 68 s on 4 vCPUs (Intel Xeon)."]}}